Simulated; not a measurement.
{"formula": "MgIn2Te4", "space_group": "R-3m", "property": "refractive index and optical absorption", "method": {"name": "r²SCAN+rVV10 by independent particles, moved to HSE06's gap, without excitons, local fields, phonons or spin–orbit coupling", "program": "dft", "known_error": "In our tests on 54 crystals with direct gaps over 1.2 eV, it missed the refractive index measured below the gap by 3% on average, while Abbe numbers were about a quarter too high, and absorption near the edge was often only half the measured."}, "notes": ["Local fields would lower the index and the absorption most for light polarised perpendicular to its layers. In our tests on four layered semiconductors, that index less the one within the layers was 0.2 to 0.6 too high, so a large birefringence may be half the real one, and a small one many times too small or of the wrong sign. If p, d or f levels of Te form a band edge, spin–orbit coupling mixes them, which can brighten a weak or forbidden transition, though not one that parity forbids, and can shrink the spread between polarisations.", "The remaining notes are on the crystal's structure and ground state.", "Without spin–orbit coupling, a narrow gap in r²SCAN+rVV10 of a compound of Sb, Te, Hg or Tl can be too wide as well as too narrow.", "With spin–orbit coupling a gap in r²SCAN+rVV10 is usually too narrow, so it needn't be nearer the real one than the gap without."], "caution": "Some of these results are doubtful; see the notes after them.", "structure": {"cell": {"a": 4.381, "c": 43.156}, "sites": [["Mg", "3a", 0, 0, 0], ["In", "6c", 0, 0, 0.2365], ["Te", "6c", 0, 0, 0.1275], ["Te", "6c", 0, 0, 0.2993]], "relaxed_in": "r²SCAN+rVV10", "starting_structure": "a guess, made by putting other elements into a known structure and scaling its cell"}, "values": {"refractive_index_at_long_wavelengths": 2.86, "electronic_permittivity": 8.18, "refractive_index_at_589_nm": 3.23, "refractive_index_at_589_nm_by_polarisation": {"across c": 3.02, "along c": 3.62}, "birefringence_at_long_wavelengths": 0.301, "birefringence_at_589_nm": 0.603, "abbe_number": null, "onset_of_direct_absorption_at_1_per_μm_eV": 1.55, "onset_above_band_gap_eV": 0.6, "onset_of_direct_absorption_at_10_per_μm_eV": 2.66, "direct_absorption_at_589_nm_per_μm": 5.5, "efficiency_of_an_ideal_solar_cell_0.5_μm_thick_by_direct_absorption_percent": 20.6}, "ground_state": {"method": "r²SCAN+rVV10", "program": "dft", "energy_above_hull_meV_per_atom": 11, "magnetic_order": "none"}, "notes_on_the_results": {"notes": ["Every transition is moved up by 0.32 eV, which makes the least direct gap 0.99 eV, as in HSE06. The band gap in HSE06 is 0.95 eV, and without phonons nothing is absorbed between the two.", "The transition across r²SCAN+rVV10's least direct gap, at Γ, is weak: its Kane energy 2|p|²/m is 0.94 eV, as a mean over polarisations (1.4 across c and 0.00 along c). That is summed over the 2 transitions within about 0.03 eV of the lowest. The first transition at that point whose mean Kane energy is 1 eV or more lies 0.65 eV higher.", "Direct absorption that is under 1 per μm, but can still matter in a thick piece, begins at the least direct gap of 0.99 eV.", "Some polarisation reaches 1 per μm at 1.53 eV, and at 1.64 eV all of them do, a spread of 0.11 eV. By axis, it is first reached at 1.53 eV across c and 1.64 eV along c.", "Up to 8 eV, the mean ε₂, smoothed by 0.1 eV, has peaks of 14 at 4.1 eV and 13 at 5.5 eV.", "Light of 589 nm lies above the direct gap, so the index there is the real part of a complex one, which we haven't tested and which can change fast with the wavelength. The mean index rises by 0.3264 from 656 to 486 nm, for an Abbe number of 6.8, which doesn't count, since the crystal absorbs at or near those wavelengths.", "Sunlight (AM1.5G) offers 51.2 mA/cm² above the band gap of 0.95 eV, of which a film 500 nm thick on a mirror, with no reflection at its front, absorbs 34.5. With only the radiative loss of a perfect absorber with that gap, a film's efficiency would be 20.6%.", "Spin–orbit coupling, which is left out, narrows the least direct gap by 0.28 eV, and may move the onsets by as much. The absorption at 589 nm could then be much stronger.", "The onsets share the error of HSE06's gap. In our tests on 27 semiconductors to which it gave under 1 eV, HSE06 missed the measured gap by 0.2 eV on average.", "The remaining notes are on the crystal's structure and ground state.", "The crystal lies 11 meV per atom above another structure of this formula, one from the Materials Project in space group I-4."]}, "run_times": {"this_property": ["HSE06 single point with band energies (7 atoms, 100 k-points, bands at 4 k-points): 26 s on 16 vCPUs (AMD EPYC).", "r²SCAN+rVV10 single point with independent-particle optics (7 atoms, 128 k-points, 92 bands, k·p interpolation between the k-points): 53 s on 4 vCPUs (Intel Xeon).", "r²SCAN+rVV10 single point with independent-particle optics (7 atoms, 128 k-points, 1 k-point for the optics, 13 empty bands): 22 s on 4 vCPUs (AMD EPYC).", "Together these used 12 vCPU-minutes."]}}